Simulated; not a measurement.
{"formula": "Sb2Se3", "space_group": "Pnma", "property": "relaxed structure and ground state", "method": {"name": "r²SCAN", "program": "dft", "spin_orbit_shift_from": {"band gap": "r²SCAN+SOC", "formation energy": "r²SCAN+SOC"}, "in_general": "The crystal is relaxed with density functional theory in a plane-wave PAW code, using r²SCAN, a meta-GGA functional, with spin. DFT starts from a learned potential's guess (PET-MAD or PET-OMat) where that lies near the starting structure, and from the starting structure too where the guess goes far. A few collinear magnetic orders are tried wherever a moment survives, and the relaxation keeps the starting symmetry unless such an order lowers it. All this is at 0 K, for perfectly ordered crystals, without zero-point energy, spin–orbit coupling, a Hubbard U or long-range dispersion forces."}, "values": {"volume_Å3_per_atom": 29.33, "density_g_per_cm3": 5.44, "formation_energy_eV_per_atom": -0.287, "cohesive_energy_eV_per_atom": 2.82, "band_gap_eV": 1.16, "least_direct_gap_eV": 1.21, "formation_energy_with_spin_orbit_eV_per_atom": -0.279, "band_gap_with_spin_orbit_eV": 1.08, "magnetic_order": "none"}, "structure": {"cell": {"a": 12.463, "b": 3.999, "c": 11.769}, "sites": [["Sb", "4c", 0.0376, 0.25, 0.1705], ["Sb", "4c", 0.3611, 0.25, 0.9631], ["Se", "4c", 0.0505, 0.25, 0.6269], ["Se", "4c", 0.2052, 0.25, 0.3097], ["Se", "4c", 0.3718, 0.25, 0.5538]], "relaxed_in": "r²SCAN", "starting_structure": "a measured one from the Crystallography Open Database", "before_relaxation": {"space_group": "Pnma", "cell": {"a": 11.68, "b": 3.98, "c": 11.58}, "sites": [["Sb", "4c", 0.0305, 0.25, 0.172], ["Sb", "4c", 0.3522, 0.25, 0.9603], ["Se", "4c", 0.0534, 0.25, 0.6268], ["Se", "4c", 0.2132, 0.25, 0.3065], ["Se", "4c", 0.3698, 0.25, 0.5566]]}}, "measured": ["Measured at an unlisted temperature: a = 11.680 Å, b = 3.980 Å and c = 11.580 Å (Zeitschrift für anorganische und allgemeine Chemie 263, 280, 1953; COD 1537807). The relaxed volume is 9.0% larger. In the measured cell, the relaxed fractional coordinates put every atom within 0.11 Å of its measured place."], "notes_on_the_results": {"notes": ["Relaxed Sb₂Se₃: space group Pnma, 20 atoms in the primitive cell, 29.33 Å³ per atom, 5.44 g/cm³", "Neighbours: Sb1 has 6 Se (3 at 2.65 to 2.68 and 3 at 3.30 to 3.35 Å) [SbSe₃ trigonal pyramid]. Sb2 has 5 Se (1 at 2.59, 2 at 2.82 and 2 at 2.99 Å) [SbSe₅ square pyramid]. Se1 has 5 Sb (1 at 2.59, 2 at 2.99 and 2 at 3.30 Å). Se2 has 3 Sb (1 at 2.65 and 2 at 2.82 Å). Se3 has 3 Sb (2 at 2.68 and 1 at 3.35 Å, the nearest two 97° apart). The shortest Sb–Sb distance is 4.00 Å.", "The strongest bonds, judged by their lengths, form chains, and the shortest contact between those is Sb–Se at 3.35 Å.", "Formation energy: −0.287 eV per atom, from rhombohedral Sb (space group R-3m) and trigonal Se (space group P3_121).", "Magnetism: no moments survive from a start with parallel spins.", "Band gap (r²SCAN): 1.16 eV, indirect, from a point near k = (0.5, 0.05, 0) to a point near k = (0, 0, 0.35). The least direct gap is 1.21 eV, at a point near k = (0, 0, 0.23). Here k is in the reciprocal axes of the conventional cell.", "Band gap in r²SCAN, with spin–orbit coupling: 1.08 eV, against 1.16 eV without it. With it the least direct gap is 1.12 eV.", "In r²SCAN the coupling raises the formation energy by 0.008 eV per atom, to −0.279."]}, "run_times": {"this_calculation": ["r²SCAN single point, 2 runs (20 atoms): 17 s (12 k-points) and 90 s (20 k-points, spin-polarised) on 4 vCPUs (Intel Xeon).", "r²SCAN relaxation, 2 runs (20 atoms): 33 s (84 k-points, 2 steps) and 3.2 min (20 k-points, 9 steps) on 16 vCPUs (Intel Xeon).", "r²SCAN single point with band energies, 3 runs (20 atoms, 20 k-points): from 22 s (bands at 43 k-points) to 27 s (bands at 21 k-points) on 16 vCPUs (Intel Xeon), summing to 71 s.", "r²SCAN+SOC single point with band energies (20 atoms, 12 k-points, bands at 16 k-points): 5.9 min on 16 vCPUs (Intel Xeon).", "Together these used 3.0 vCPU-hours."]}}